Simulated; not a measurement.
{"material": "amorphous Nd₂O₃ on monolayer MoTe₂", "family": "amorphous insulators on monolayer channels", "design": {"channel": "MoTe2", "host": "Nd", "guest": null, "share": 0.5, "nitrogen": 0}, "what": "one periodic stack of amorphous Nd₂O₃ and monolayer MoTe₂, with two interfaces", "formula": "Mo12Nd50H8O79Te24", "method": "A stack is periodic, with one perfect trigonal prismatic sheet of 12 formula units between the two faces of a film of the insulator. The film was melted and quenched alone by the learned potential PET-MAD, with every mass set to 25 u, and four hydrogens on each face, which extra anions balance (two H₂O in an oxide). Restraints kept it within 21 Å, the anions apart, and each hydrogen on an anion near its face. That potential, with D3's dispersion, laid the sheet on the film and set the stack's height. Then r²SCAN+rVV10 relaxed its atoms for up to about eight steps at Γ, and r²SCAN at one other k-point lined up the sheet and the film's middle by the potentials at their atoms. The insulator's edges are medians over 6 cells of the glass alone, which PET-MAD quenched and r²SCAN relaxed. They are from PBE0 with 1/ε∞ of exact exchange, in one snapshot of PET-MAD's zero-point and 300 K vibrations. The sheet is cut from the 2H crystal, as r²SCAN+rVV10 relaxes that. Its edges are the free sheet's in HSE06, each moved as spin–orbit coupling moves r²SCAN's. The code is our DFT code, but for the crystal, the spin–orbit shifts and the glass's ε∞, which are VASP's.", "check_against_measurements": {"summary": "This method failed its check, against 20 barriers for holes by photoemission on MoS₂ and WS₂ of one or more layers. A change of insulator was 1.31 eV off (root mean square), where 0.5 was allowed and predicting no change gives 1.28. The values were 1.0 eV off, and the worst, one each of TiO₂ and ZnO, 2.5 eV. Three changes of channel on silica were 0.95 eV off, against 0.57. Six conduction edges by internal photoemission were from 0.4 eV too low to 1.4 eV too high. These figures are from before hydrogen was tethered to the anions in the melt. The channel's gap, which the barrier for electrons subtracts, is unchecked, as are the density, the permittivity and the bonds.", "properties": {}}, "known_limit": "Where our DFT code holds a lanthanide's 4f shell in the core, it uses pslibrary's PAW files with an added f projector. That projector was set by agreement with VASP, so a repeat in VASP isn't wholly independent.", "caveats": ["The barriers rest on the dipoles of the film's faces, which the potential and the assumed amount of hydrogen set, and the standard errors leave that out. The potential feels no long-range field, and nothing keeps a film unpolarised. So a stack's barriers are for the film's middle, between faces whose own can differ by 2 eV. An insulator that is grown on a sheet may meet it quite differently, and its screening of the sheet's gap isn't included.", "A stack has a gap if r²SCAN gives it over 0.3 eV at its one k-point. The others are averaged in, and the mean is unsound if they are the majority.", "The learned potential treated Nd as La. DFT has Nd with its 4f shell in the core, so the edges leave out any 4f levels.", "By our own rule, a cell is partly crystallised if its cations' strongest Bragg peak is over half a perfect crystal's. Glassy ones have 0.15 to 0.4 of it, and some lie between.", "The hybrid's gaps of these glasses can miss those of real films by about 2 eV either way. Silica's is 9.9 eV against a measured 8.9 (Afanas'ev and Stesmans, 2000).", "The quick quench leaves defects in some films, such as molecules of water, or silicon with under four anions."], "this_stack": {"electron_barrier_ev": 2.732, "hole_barrier_ev": 0.847, "r2scan_gap_at_one_k_point_ev": 0.855}, "mean_of_all_stacks": {"electron_barrier_ev": 2.948, "hole_barrier_ev": 0.632, "percent_with_a_gap": 93.75}, "partly_crystallised": false, "strongest_bragg_peak_of_the_cations": 0.322, "closest_pair_across_without_hydrogen": {"atoms": "Te–O", "angstrom": 2.95}, "hydrogens_on_no_anion": 0, "quench_ps": 15.6, "structure_from_learned_potential": {"lattice_angstrom": [[12.271, 0.0, 0.0], [-6.135, 10.627, 0.0], [0.0, 0.0, 25.88]], "sites_fractional": [["Mo", 0.171, 0.6643, 0.0717], ["Te", 0.8355, 0.3175, 0.9995], ["Te", 0.8355, 0.3154, 0.1386], ["Mo", 0.3424, 0.982, 0.0716], ["Te", 0.002, 0.6511, 0.0005], ["Te", 0.997, 0.6494, 0.1391], ["Mo", 0.1683, 0.1594, 0.0725], ["Te", 0.8386, 0.819, 0.9994], ["Te", 0.8362, 0.8181, 0.1407], ["Mo", 0.3482, 0.4853, 0.0721], ["Te", 0.004, 0.1481, 0.9986], ["Te", 0.0009, 0.1493, 0.143], ["Mo", 0.4977, 0.8161, 0.071], ["Te", 0.1698, 0.4838, 0.0099], ["Te", 0.1645, 0.4804, 0.1347], ["Mo", 0.4983, 0.3145, 0.0708], ["Te", 0.1724, 0.989, 0.0066], ["Te", 0.1708, 0.9854, 0.1391], ["Mo", 0.6735, 0.6551, 0.0692], ["Te", 0.335, 0.3184, 0.0011], ["Te", 0.3374, 0.3183, 0.143], ["Mo", 0.8418, 0.9857, 0.0704], ["Te", 0.5041, 0.653, 0.0005], ["Te", 0.5114, 0.656, 0.1391], ["Mo", 0.6693, 0.1533, 0.0698], ["Te", 0.3362, 0.8178, 0.9996], ["Te", 0.3372, 0.8187, 0.1431], ["Mo", 0.8363, 0.4829, 0.0694], ["Te", 0.5019, 0.1499, 0.0006], ["Te", 0.5046, 0.1515, 0.1406], ["Mo", 0.9981, 0.8145, 0.071], ["Te", 0.6672, 0.4825, 0.0011], ["Te", 0.6681, 0.4849, 0.1378], ["Mo", 0.9907, 0.3012, 0.07], ["Te", 0.669, 0.983, 0.0024], ["Te", 0.6706, 0.9856, 0.1384], ["Nd", 0.9051, 0.3733, 0.6192], ["Nd", 0.5975, 0.6891, 0.6195], ["O", 0.9983, 0.0824, 0.7429], ["O", 0.9389, 0.2212, 0.4283], ["O", 0.1387, 0.3312, 0.3636], ["O", 0.78, 0.4082, 0.2466], ["Nd", 0.7343, 0.5723, 0.7231], ["O", 0.1531, 0.8288, 0.8988], ["Nd", 0.5868, 0.392, 0.8418], ["Nd", 0.1112, 0.9095, 0.4167], ["Nd", 0.7151, 0.2546, 0.7398], ["O", 0.4412, 0.7325, 0.339], ["O", 0.7697, 0.0652, 0.3262], ["Nd", 0.4849, 0.1553, 0.4591], ["O", 0.6072, 0.8618, 0.6666], ["O", 0.8672, 0.1691, 0.6562], ["O", 0.0706, 0.9826, 0.8557], ["Nd", 0.9449, 0.064, 0.8374], ["O", 0.4227, 0.9304, 0.587], ["O", 0.7143, 0.6655, 0.5302], ["O", 0.4939, 0.5286, 0.8519], ["O", 0.4524, 0.4849, 0.5768], ["O", 0.2974, 0.7903, 0.7037], ["O", 0.8738, 0.5227, 0.5628], ["O", 0.1044, 0.5235, 0.6518], ["O", 0.8809, 0.8894, 0.6579], ["O", 0.5776, 0.0821, 0.6927], ["O", 0.3099, 0.4029, 0.4544], ["O", 0.8775, 0.414, 0.4583], ["Nd", 0.053, 0.2872, 0.7281], ["Nd", 0.3121, 0.5666, 0.3961], ["O", 0.2912, 0.0036, 0.4772], ["O", 0.6106, 0.6637, 0.726], ["O", 0.0618, 0.2889, 0.8206], ["Nd", 0.1847, 0.3656, 0.2798], ["Nd", 0.7893, 0.5384, 0.4811], ["Nd", 0.4272, 0.6997, 0.7278], ["Nd", 0.7952, 0.1987, 0.4902], ["O", 0.5758, 0.8442, 0.787], ["Nd", 0.2523, 0.7349, 0.6174], ["Nd", 0.104, 0.2419, 0.4885], ["Nd", 0.2818, 0.4325, 0.8344], ["O", 0.3938, 0.474, 0.3273], ["Nd", 0.9771, 0.4087, 0.3786], ["O", 0.953, 0.6895, 0.6965], ["O", 0.7535, 0.296, 0.351], ["Nd", 0.6128, 0.3628, 0.5993], ["O", 0.5742, 0.3568, 0.5039], ["O", 0.655, 0.5283, 0.4117], ["O", 0.7534, 0.3849, 0.6685], ["O", 0.1698, 0.2727, 0.6562], ["O", 0.9248, 0.5756, 0.3249], ["O", 0.1303, 0.8324, 0.7852], ["Nd", 0.294, 0.7664, 0.294], ["Nd", 0.96, 0.7538, 0.8443], ["O", 0.191, 0.8802, 0.336], ["O", 0.2869, 0.6419, 0.5413], ["Nd", 0.8127, 0.8789, 0.506], ["O", 0.1697, 0.1725, 0.5548], ["O", 0.7433, 0.9146, 0.8699], ["O", 0.6884, 0.8345, 0.3102], ["Nd", 0.0437, 0.9189, 0.722], ["O", 0.1623, 0.551, 0.3165], ["O", 0.7506, 0.5846, 0.8228], ["O", 0.2807, 0.0983, 0.7448], ["Nd", 0.5963, 0.9285, 0.3751], ["O", 0.3838, 0.6261, 0.643], ["Nd", 0.9224, 0.7213, 0.6052], ["O", 0.7817, 0.1081, 0.7794], ["Nd", 0.3686, 0.0106, 0.6877], ["Nd", 0.9915, 0.0888, 0.6128], ["Nd", 0.7608, 0.7438, 0.3836], ["O", 0.9853, 0.9114, 0.5559], ["O", 0.7799, 0.93, 0.418], ["O", 0.2822, 0.4009, 0.7497], ["Nd", 0.0764, 0.5652, 0.5108], ["Nd", 0.2509, 0.4462, 0.5998], ["O", 0.4116, 0.1681, 0.3795], ["Nd", 0.0848, 0.6249, 0.7377], ["Nd", 0.6338, 0.0183, 0.8437], ["O", 0.862, 0.8356, 0.783], ["O", 0.714, 0.2291, 0.5682], ["O", 0.0245, 0.6027, 0.8301], ["O", 0.1212, 0.7257, 0.2458], ["O", 0.1705, 0.5176, 0.8869], ["O", 0.8906, 0.0943, 0.5327], ["O", 0.7264, 0.6353, 0.3001], ["O", 0.5814, 0.0323, 0.4562], ["Nd", 0.5086, 0.52, 0.4928], ["O", 0.1138, 0.7553, 0.5581], ["O", 0.7058, 0.287, 0.8305], ["O", 0.3351, 0.6028, 0.2411], ["O", 0.2243, 0.1892, 0.3023], ["O", 0.4882, 0.9933, 0.3073], ["Nd", 0.3058, 0.2824, 0.3806], ["Nd", 0.9785, 0.7656, 0.2876], ["O", 0.8445, 0.1756, 0.8889], ["Nd", 0.2062, 0.997, 0.5608], ["Nd", 0.9361, 0.3812, 0.8442], ["O", 0.6994, 0.5736, 0.6355], ["O", 0.4963, 0.7026, 0.449], ["O", 0.3464, 0.2512, 0.8595], ["Nd", 0.7659, 0.9405, 0.7251], ["O", 0.1449, 0.5757, 0.4287], ["O", 0.9603, 0.8908, 0.3494], ["O", 0.9655, 0.3131, 0.2792], ["Nd", 0.6967, 0.4457, 0.3323], ["Nd", 0.2678, 0.0273, 0.8319], ["O", 0.9101, 0.7568, 0.446], ["O", 0.6294, 0.8574, 0.5537], ["O", 0.4064, 0.9472, 0.8423], ["Nd", 0.249, 0.7324, 0.8536], ["Nd", 0.5326, 0.6418, 0.2804], ["O", 0.5361, 0.2691, 0.2761], ["Nd", 0.6543, 0.7239, 0.827], ["Nd", 0.6387, 0.0302, 0.6162], ["Nd", 0.3616, 0.2945, 0.7063], ["O", 0.9419, 0.3993, 0.7534], ["Nd", 0.4593, 0.8262, 0.5088], ["Nd", 0.7162, 0.1842, 0.2799], ["O", 0.4312, 0.2088, 0.6397], ["O", 0.5639, 0.3655, 0.7542], ["O", 0.2608, 0.6132, 0.7893], ["Nd", 0.0042, 0.5074, 0.252], ["Nd", 0.9546, 0.0913, 0.3652], ["O", 0.1165, 0.1023, 0.4236], ["O", 0.0515, 0.375, 0.5454], ["O", 0.1687, 0.9279, 0.6457], ["Nd", 0.3472, 0.0775, 0.3006], ["H", 0.7383, 0.4152, 0.2164], ["H", 0.3309, 0.6068, 0.2041], ["H", 0.7341, 0.925, 0.3027], ["H", 0.5402, 0.2965, 0.2409], ["H", 0.838, 0.1518, 0.9246], ["H", 0.3322, 0.252, 0.8962], ["H", 0.1492, 0.877, 0.9273], ["H", 0.1667, 0.4998, 0.9235]]}, "structure_after_r2scan": {"lattice_angstrom": [[12.271, 0.0, 0.0], [-6.135, 10.627, 0.0], [0.0, 0.0, 25.88]], "sites_fractional": [["Mo", 0.1482, 0.6497, 0.0683], ["Te", 0.816, 0.3016, 0.9942], ["Te", 0.8108, 0.2962, 0.1393], ["Mo", 0.3294, 0.9663, 0.0671], ["Te", 0.9818, 0.6314, 0.9947], ["Te", 0.9799, 0.6322, 0.1392], ["Mo", 0.1487, 0.1516, 0.069], ["Te", 0.8188, 0.8016, 0.9924], ["Te", 0.8163, 0.8004, 0.1384], ["Mo", 0.3345, 0.4674, 0.0686], ["Te", 0.9843, 0.1345, 0.9949], ["Te", 0.9792, 0.1308, 0.1409], ["Mo", 0.4679, 0.7849, 0.067], ["Te", 0.1469, 0.4636, 0.0087], ["Te", 0.147, 0.4642, 0.1313], ["Mo", 0.4644, 0.2834, 0.0665], ["Te", 0.1491, 0.9709, 0.0047], ["Te", 0.1481, 0.9671, 0.1314], ["Mo", 0.6515, 0.65, 0.0649], ["Te", 0.3134, 0.3011, 0.9949], ["Te", 0.3168, 0.3007, 0.1413], ["Mo", 0.8316, 0.9666, 0.066], ["Te", 0.4813, 0.6328, 0.9937], ["Te", 0.4899, 0.6371, 0.1387], ["Mo", 0.6472, 0.1483, 0.0657], ["Te", 0.3143, 0.7986, 0.9949], ["Te", 0.3169, 0.8014, 0.1398], ["Mo", 0.8289, 0.4652, 0.0677], ["Te", 0.4793, 0.1318, 0.9934], ["Te", 0.4815, 0.1331, 0.1388], ["Mo", 0.9677, 0.785, 0.0667], ["Te", 0.6487, 0.4649, 0.0022], ["Te", 0.6467, 0.4672, 0.1283], ["Mo", 0.962, 0.28, 0.0683], ["Te", 0.6483, 0.9661, 0.0022], ["Te", 0.6499, 0.9682, 0.1294], ["Nd", 0.9147, 0.376, 0.6243], ["Nd", 0.5941, 0.685, 0.6256], ["O", 0.025, 0.0761, 0.743], ["O", 0.9386, 0.2185, 0.4405], ["O", 0.1027, 0.3008, 0.3612], ["O", 0.7645, 0.4245, 0.2419], ["Nd", 0.7479, 0.5682, 0.7204], ["O", 0.1289, 0.7973, 0.9084], ["Nd", 0.5958, 0.3933, 0.8298], ["Nd", 0.1018, 0.9143, 0.4189], ["Nd", 0.74, 0.2384, 0.7335], ["O", 0.4325, 0.7346, 0.3506], ["O", 0.7673, 0.0793, 0.3334], ["Nd", 0.4808, 0.1629, 0.4647], ["O", 0.6359, 0.8711, 0.6674], ["O", 0.8706, 0.1745, 0.661], ["O", 0.1067, 0.9862, 0.8578], ["Nd", 0.9734, 0.0566, 0.8329], ["O", 0.4351, 0.9363, 0.591], ["O", 0.7136, 0.661, 0.5313], ["O", 0.5028, 0.5278, 0.8457], ["O", 0.4423, 0.5032, 0.5777], ["O", 0.2956, 0.8145, 0.701], ["O", 0.872, 0.5201, 0.5659], ["O", 0.112, 0.5472, 0.6473], ["O", 0.91, 0.8978, 0.6599], ["O", 0.5828, 0.064, 0.6941], ["O", 0.3054, 0.4002, 0.4559], ["O", 0.8736, 0.4131, 0.4642], ["Nd", 0.0604, 0.273, 0.73], ["Nd", 0.3173, 0.5715, 0.4079], ["O", 0.2836, 0.0061, 0.4748], ["O", 0.655, 0.6911, 0.7291], ["O", 0.0812, 0.2909, 0.8247], ["Nd", 0.1728, 0.3799, 0.2838], ["Nd", 0.7928, 0.5484, 0.4823], ["Nd", 0.4507, 0.771, 0.7236], ["Nd", 0.7893, 0.2019, 0.4982], ["O", 0.6047, 0.8577, 0.7863], ["Nd", 0.2365, 0.7566, 0.6172], ["Nd", 0.1098, 0.2555, 0.4941], ["Nd", 0.2989, 0.4681, 0.8231], ["O", 0.3658, 0.4744, 0.3364], ["Nd", 0.9833, 0.4017, 0.3928], ["O", 0.9685, 0.6931, 0.6955], ["O", 0.8094, 0.3507, 0.3401], ["Nd", 0.6391, 0.3739, 0.5994], ["O", 0.5819, 0.3638, 0.5062], ["O", 0.6652, 0.5345, 0.4128], ["O", 0.7657, 0.3895, 0.6729], ["O", 0.1642, 0.2788, 0.6521], ["O", 0.9149, 0.6206, 0.3263], ["O", 0.15, 0.8273, 0.7877], ["Nd", 0.2815, 0.7654, 0.3078], ["Nd", 0.9742, 0.7495, 0.8387], ["O", 0.19, 0.8898, 0.3391], ["O", 0.2799, 0.6545, 0.5491], ["Nd", 0.7956, 0.8738, 0.5096], ["O", 0.1562, 0.1599, 0.5541], ["O", 0.7716, 0.9275, 0.8698], ["O", 0.6785, 0.8394, 0.3171], ["Nd", 0.0714, 0.9173, 0.7171], ["O", 0.1402, 0.5395, 0.3251], ["O", 0.7651, 0.5905, 0.8181], ["O", 0.2952, 0.0946, 0.7353], ["Nd", 0.5924, 0.9338, 0.3795], ["O", 0.3979, 0.6387, 0.6556], ["Nd", 0.9161, 0.7219, 0.6051], ["O", 0.8188, 0.1154, 0.7784], ["Nd", 0.3951, 0.0371, 0.6699], ["Nd", 0.9925, 0.0927, 0.6133], ["Nd", 0.7661, 0.7444, 0.3816], ["O", 0.9683, 0.9067, 0.5555], ["O", 0.7672, 0.9182, 0.4228], ["O", 0.2771, 0.3885, 0.7458], ["Nd", 0.07, 0.5637, 0.5181], ["Nd", 0.2532, 0.4747, 0.6089], ["O", 0.4368, 0.2095, 0.3849], ["Nd", 0.0987, 0.624, 0.7355], ["Nd", 0.659, 0.0233, 0.8398], ["O", 0.8894, 0.8499, 0.788], ["O", 0.7215, 0.2354, 0.5764], ["O", 0.0291, 0.5899, 0.8253], ["O", 0.1241, 0.7257, 0.2484], ["O", 0.2064, 0.5455, 0.8866], ["O", 0.8586, 0.0833, 0.5452], ["O", 0.6764, 0.6146, 0.3036], ["O", 0.5842, 0.0462, 0.4602], ["Nd", 0.5077, 0.5187, 0.498], ["O", 0.0986, 0.756, 0.5535], ["O", 0.7193, 0.2855, 0.8183], ["O", 0.3241, 0.6066, 0.2466], ["O", 0.2449, 0.1931, 0.3007], ["O", 0.462, 0.9698, 0.3194], ["Nd", 0.2863, 0.2777, 0.3814], ["Nd", 0.0111, 0.8079, 0.2884], ["O", 0.8319, 0.1846, 0.8936], ["Nd", 0.1805, 0.9865, 0.5539], ["Nd", 0.943, 0.3709, 0.8358], ["O", 0.7048, 0.5763, 0.6354], ["O", 0.4879, 0.6928, 0.4596], ["O", 0.395, 0.2351, 0.8619], ["Nd", 0.7921, 0.9329, 0.7257], ["O", 0.144, 0.5712, 0.437], ["O", 0.9593, 0.9051, 0.3508], ["O", 0.9664, 0.3222, 0.2573], ["Nd", 0.6893, 0.4509, 0.3351], ["Nd", 0.2955, 0.0345, 0.8208], ["O", 0.9092, 0.7609, 0.4463], ["O", 0.621, 0.8452, 0.5592], ["O", 0.4185, 0.9455, 0.8441], ["Nd", 0.2498, 0.7396, 0.85], ["Nd", 0.5109, 0.6455, 0.2916], ["O", 0.5656, 0.2464, 0.2812], ["Nd", 0.6697, 0.7235, 0.8205], ["Nd", 0.6607, 0.029, 0.6157], ["Nd", 0.3641, 0.2941, 0.7013], ["O", 0.9638, 0.3961, 0.7462], ["Nd", 0.4562, 0.8248, 0.517], ["Nd", 0.7536, 0.2092, 0.2783], ["O", 0.4481, 0.2293, 0.634], ["O", 0.5579, 0.3785, 0.746], ["O", 0.2869, 0.6367, 0.7838], ["Nd", 0.9823, 0.52, 0.2695], ["Nd", 0.9402, 0.0844, 0.3766], ["O", 0.1143, 0.1074, 0.4276], ["O", 0.0544, 0.3777, 0.5505], ["O", 0.1811, 0.9296, 0.6377], ["Nd", 0.3687, 0.0956, 0.3121], ["H", 0.7636, 0.4727, 0.2127], ["H", 0.3094, 0.6188, 0.2111], ["H", 0.7281, 0.9282, 0.3081], ["H", 0.5903, 0.2971, 0.2502], ["H", 0.8505, 0.125, 0.91], ["H", 0.3485, 0.2579, 0.8851], ["H", 0.1434, 0.8833, 0.9081], ["H", 0.2022, 0.5182, 0.9218]]}, "definitions": "The barrier for holes is the channel's valence edge less the insulator's, and that for electrons is the insulator's conduction edge less the channel's. By our own rule, the glass's valence edge passes over one filled level for every 20 anions, which in oxides usually puts it 0.2 to 0.7 eV under the highest, and with nitrogen can put it further. Its conduction edge passes over up to as many empty levels that are spread over fewer than ten atoms.", "run_times": ["r²SCAN and HSE06 on the channel in our DFT code, 2 runs (3 to 12 atoms): 17 to 235 s each on 16 vCPUs (AMD EPYC, Intel Xeon).", "melt, quench and vibrations of the glass with PET-MAD, 6 runs (95 atoms): 1,860 to 2,078 s each on 4 vCPUs (AMD EPYC).", "r²SCAN relaxation of the glass in our DFT code, 6 runs (95 atoms): 143 to 691 s each on 16 vCPUs (AMD EPYC, Intel Xeon).", "levels of the glass in our DFT code, once with HSE06 and twice with dielectric-dependent PBE0, 6 runs (95 atoms): 255 to 420 s each on 16 vCPUs (AMD EPYC, Intel Xeon).", "melt and quench of the film with PET-MAD, 16 runs (137 atoms): 1,646 to 2,741 s each on 4 vCPUs (AMD EPYC).", "relaxation of the sheet on the film with PET-MAD and D3, 16 runs (173 atoms): 263 to 683 s each on 4 vCPUs (AMD EPYC, Intel Xeon).", "r²SCAN+rVV10 relaxation of the stack in our DFT code, 16 runs (173 atoms): 135 to 342 s each on 16 vCPUs (AMD EPYC, Intel Xeon)."]}